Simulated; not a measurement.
{"formula": "Sc6CuZn5", "space_group": "Cmmm", "property": "orbital make-up of the electronic states", "method": {"name": "r²SCAN, with Löwdin's projections of the states", "program": "our DFT code", "known_error": "In our tests on 61 crystals, our DFT code and VASP agreed within 0.05 eV on a centre and 1 point on a share nine times in ten, but another choice of orbitals often changes a share by 10 to 60% of itself, and typically moves a centre by 0.1 eV, or by 0.3 for an early metal's d and 0.7 for a metal's p."}, "notes": ["Our DFT code projects the states on free atoms' orbitals, made orthogonal by Löwdin's method, and our own script averages over energy, so counts and shares are approximate.", "A shell's centre is the mean energy of the middle 80% of its filled states, over all its element's atoms, and its marks are the means around their 10% and 90% points. Its count includes its share of the bonds, so a formally empty shell has one too.", "In our tests against measurement (in arXiv:1505.05245 and arXiv:2007.11150), r²SCAN put the d states of Zn and Cd 1.6 to 3.2 eV too high.", "Energies are from the Fermi level, and states are counted down to −12 eV, or −17 for Sc 3d and Zn 3d. A shell may have gaps between its marks, so its centre is a mean and needn't be a level. Weight in a distant band can pull a mark far out, and the centre too.", "Densities of states are of both spins, and are converged to about 5%, except beside narrow peaks and in dips. Those at the Fermi level are averaged over about 0.1 eV, so beside a steep edge they take in its tail.", "The rest of the states lies in shells that aren't named, such as most elements' outer s, or in no orbital, as between the atoms. Most metals' empty p shells aren't projected on, so their neighbours' counts and shares take in part of that weight.", "The d shell of Sc is wide enough to take in part of the neighbours' states, so its weight in the filled states and at the Fermi level can be too high."], "values": {"filled_shells": {"Sc 3d": {"electrons_per_atom": 2.1, "centre_eV": -1.64, "lower_mark_eV": -4.6, "upper_mark_eV": -0.2}, "Cu 3d": {"electrons_per_atom": 9.7, "centre_eV": -3.25, "lower_mark_eV": -3.5, "upper_mark_eV": -2.8}, "Zn 3d": {"electrons_per_atom": 9.9, "centre_eV": -7.27, "lower_mark_eV": -7.4, "upper_mark_eV": -7.1}}, "states_at_the_fermi_level_per_eV_per_atom": 0.74, "mean_states_per_eV_per_atom_in_ranges_from_the_fermi_level": {"−1.5 to 0 eV": 0.66, "−0.3 to 0 eV": 0.67, "0 to 0.3 eV": 0.86, "0 to 1.5 eV": 0.83}, "shares_at_the_fermi_level_percent": {"Sc 3d": 74, "Cu 3d": 2, "Zn 3d": 1, "the rest": 23}, "states_at_the_fermi_level_per_eV_per_atom_of_its_element": {"Sc 3d": 1.1, "Cu 3d": 0.16, "Zn 3d": 0.018}}, "structure": {"cell": {"a": 4.69, "b": 14.061, "c": 6.632}, "sites": [["Sc", "4k", 0, 0, 0.2448], ["Sc", "8n", 0, 0.3356, 0.2472], ["Cu", "2b", 0.5, 0, 0], ["Zn", "2c", 0.5, 0, 0.5], ["Zn", "4i", 0, 0.1689, 0], ["Zn", "4j", 0, 0.1681, 0.5]], "relaxed_in": "r²SCAN", "starting_structure": "a calculated one from the Alexandria database"}, "ground_state": {"method": "r²SCAN", "program": "our DFT code", "energy_above_hull_meV_per_atom": 4, "magnetic_order": "none"}, "notes_on_the_results": {"notes": ["Within 1.5 eV of the Fermi level the density of states, per eV and atom and averaged over about 0.1 eV, is highest (1.20) at +1.30 eV. Within 1.5 eV of the Fermi level it is lowest (0.23) at +0.80 eV."]}, "run_times": {"this_property": ["Our DFT code, r²SCAN single point with density of states (12 atoms, 384 k-points, 2,250-point k-mesh for the density of states): 48 s on 16 vCPUs (AMD EPYC)."]}}